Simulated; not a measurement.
{"formula": "Sc5NiRu4", "space_group": "P4/mmm", "property": "orbital make-up of the electronic states", "method": {"name": "r²SCAN, with Löwdin's projections of the states", "program": "our DFT code", "known_error": "In our tests on 61 crystals, our DFT code and VASP agreed within 0.05 eV on a centre and 1 point on a share nine times in ten, but another choice of orbitals often changes a share by 10 to 60% of itself, and typically moves a centre by 0.1 eV, or by 0.3 for an early metal's d and 0.7 for a metal's p."}, "notes": ["Our DFT code projects the states on free atoms' orbitals, made orthogonal by Löwdin's method, and our own script averages over energy, so counts and shares are approximate.", "A shell's centre is the mean energy of the middle 80% of its filled states, over all its element's atoms, and its marks are the means around their 10% and 90% points. Its count includes its share of the bonds, so a formally empty shell has one too.", "Energies are from the Fermi level, and states are counted down to −12 eV, or −17 for Sc 3d. A shell may have gaps between its marks, so its centre is a mean and needn't be a level. Weight in a distant band can pull a mark far out, and the centre too.", "Densities of states are of both spins, and are converged to about 5%, except beside narrow peaks and in dips. Those at the Fermi level are averaged over about 0.1 eV, so beside a steep edge they take in its tail.", "The rest of the states lies in shells that aren't named, such as most elements' outer s, or in no orbital, as between the atoms. Most metals' empty p shells aren't projected on, so their neighbours' counts and shares take in part of that weight.", "The d shell of Sc is wide enough to take in part of the neighbours' states, so its weight in the filled states and at the Fermi level can be too high."], "values": {"filled_shells": {"Sc 3d": {"electrons_per_atom": 1.8, "centre_eV": -1.86, "lower_mark_eV": -3.3, "upper_mark_eV": -0.4}, "Ni 3d": {"electrons_per_atom": 8.9, "centre_eV": -1.76, "lower_mark_eV": -2.6, "upper_mark_eV": -0.9}, "Ru 4d": {"electrons_per_atom": 7.6, "centre_eV": -1.72, "lower_mark_eV": -3.0, "upper_mark_eV": -0.5}}, "states_at_the_fermi_level_per_eV_per_atom": 0.51, "mean_states_per_eV_per_atom_in_ranges_from_the_fermi_level": {"−1.5 to 0 eV": 1.43, "−0.3 to 0 eV": 0.82, "0 to 0.3 eV": 0.48, "0 to 1.5 eV": 0.41}, "shares_at_the_fermi_level_percent": {"Sc 3d": 35, "Ru 4d": 34, "Ni 3d": 5, "the rest": 25}, "states_at_the_fermi_level_per_eV_per_atom_of_its_element": {"Sc 3d": 0.36, "Ni 3d": 0.26, "Ru 4d": 0.43}}, "structure": {"cell": {"a": 3.197, "c": 15.791}, "sites": [["Sc", "1a", 0, 0, 0], ["Sc", "2g", 0, 0, 0.201], ["Sc", "2g", 0, 0, 0.4001], ["Ni", "1d", 0.5, 0.5, 0.5], ["Ru", "2h", 0.5, 0.5, 0.1015], ["Ru", "2h", 0.5, 0.5, 0.3058]], "relaxed_in": "r²SCAN", "starting_structure": "a calculated one from the Open Quantum Materials Database"}, "ground_state": {"method": "r²SCAN", "program": "our DFT code", "energy_above_hull_meV_per_atom": 7, "magnetic_order": "none"}, "notes_on_the_results": {"notes": ["Within 1.5 eV of the Fermi level the density of states, per eV and atom and averaged over about 0.1 eV, is highest (2.10) at the lower end of that range. Within 1.5 eV of the Fermi level it is lowest (0.29) at +0.80 eV."]}, "run_times": {"this_property": ["Our DFT code, r²SCAN single point with density of states (10 atoms, 363 k-points, 2,205-point k-mesh for the density of states): 17 s on 16 vCPUs (AMD EPYC)."]}}